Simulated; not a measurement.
{"formula": "CaPdPtGa2", "space_group": "P4/nmm", "property": "orbital make-up of the electronic states", "method": {"name": "r²SCAN, with Löwdin's projections of the states", "program": "our DFT code", "known_error": "In our tests on 61 crystals, our DFT code and VASP agreed within 0.05 eV on a centre and 1 point on a share nine times in ten, but another choice of orbitals often changes a share by 10 to 60% of itself, and typically moves a centre by 0.1 eV, or by 0.3 for an early metal's d and 0.7 for a metal's p."}, "notes": ["Our DFT code projects the states on free atoms' orbitals, made orthogonal by Löwdin's method, and our own script averages over energy, so counts and shares are approximate.", "A shell's centre is the mean energy of the middle 80% of its filled states, over all its element's atoms, and its marks are the means around their 10% and 90% points. Its count includes its share of the bonds, so a formally empty shell has one too.", "Energies are from the Fermi level, and states are counted down to −12 eV, or −17 for Ga 4s and Ga 4p. A shell may have gaps between its marks, so its centre is a mean and needn't be a level. Weight in a distant band can pull a mark far out, and the centre too.", "Densities of states are of both spins, and are converged to about 5%, except beside narrow peaks and in dips. Those at the Fermi level are averaged over about 0.1 eV, so beside a steep edge they take in its tail.", "The rest of the states lies in shells that aren't named, such as most elements' outer s, or in no orbital, as between the atoms. Most metals' empty p shells aren't projected on, so their neighbours' counts and shares take in part of that weight.", "The empty d shell of Ca is projected on for the shares, and not for the counts.", "The d shell of Ca is wide enough to take in part of the neighbours' states, so its weight at the Fermi level can be too high.", "These states are calculated without spin–orbit coupling, which would split Pt 5d."], "structure": {"origin_choice": 2, "cell": {"a": 4.209, "c": 10.561}, "sites": [["Ca", "2c", 0.25, 0.25, 0.2539], ["Pd", "2a", 0.75, 0.25, 0], ["Pt", "2c", 0.25, 0.25, 0.6358], ["Ga", "2b", 0.75, 0.25, 0.5], ["Ga", "2c", 0.25, 0.25, 0.8699]], "relaxed_in": "r²SCAN", "starting_structure": "a calculated one from the Open Quantum Materials Database"}, "values": {"filled_shells": {"Pd 4d": {"electrons_per_atom": 9.3, "centre_eV": -3.56, "lower_mark_eV": -5.0, "upper_mark_eV": -2.4}, "Pt 5d": {"electrons_per_atom": 9.1, "centre_eV": -3.76, "lower_mark_eV": -5.3, "upper_mark_eV": -2.4}, "Ga 4s": {"electrons_per_atom": 1.3, "centre_eV": -6.76, "lower_mark_eV": -9.1, "upper_mark_eV": -1.6}, "Ga 4p": {"electrons_per_atom": 2.3, "centre_eV": -3.33, "lower_mark_eV": -6.7, "upper_mark_eV": -0.5}}, "states_at_the_fermi_level_per_eV_per_atom": 0.53, "mean_states_per_eV_per_atom_in_ranges_from_the_fermi_level": {"−1.5 to 0 eV": 0.34, "−0.3 to 0 eV": 0.38, "0 to 0.3 eV": 0.58, "0 to 1.5 eV": 0.45}, "shares_at_the_fermi_level_percent": {"Ga 4p": 44, "Ca 3d": 17, "Pd 4d": 13, "Pt 5d": 11, "Ga 4s": 5, "the rest": 10}, "states_at_the_fermi_level_per_eV_per_atom_of_its_element": {"Ca 3d": 0.45, "Pd 4d": 0.34, "Pt 5d": 0.29, "Ga 4s": 0.068, "Ga 4p": 0.58}}, "ground_state": {"method": "r²SCAN", "program": "our DFT code", "energy_above_hull_meV_per_atom": 0, "magnetic_order": "none"}, "notes_on_the_results": {"notes": ["Within 1.5 eV of the Fermi level the density of states, per eV and atom and averaged over about 0.1 eV, is highest (0.59) at +0.15 eV. Within 1.5 eV of the Fermi level it is lowest (0.27) at −1.45 eV."]}, "run_times": {"this_property": ["Our DFT code, r²SCAN single point with density of states, 2 runs (10 atoms, 324 k-points, 1,792-point k-mesh for the density of states): 19 to 20 s each on 16 vCPUs (AMD EPYC).", "Of these, the runs added for the analysis of the shells (methods run: r²SCAN) used 5.3 vCPU-minutes.", "Of these, the runs added for the analysis of the Fermi level (methods run: r²SCAN) used 5.1 vCPU-minutes.", "A calculation may also rest on runs that weren't added for it."]}}